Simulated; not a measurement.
{"formula": "La2NiAs2", "space_group": "P6_3/mmc", "property": "band gap", "method": {"name": "HSE06, without phonons or spin–orbit coupling", "program": "dft", "known_error": "In our tests HSE06 closed several narrow gaps, of up to 0.3 eV, and an optical one of 0.75 eV. A zero can also be false where the real crystal has a lower symmetry."}, "values": {"band_gap_eV": 0.0}, "structure": {"cell": {"a": 4.25, "c": 15.379}, "sites": [["La", "4f", "1/3", "2/3", 0.6191], ["Ni", "2b", 0, 0, 0.25], ["As", "2a", 0, 0, 0], ["As", "2c", "1/3", "2/3", 0.25]], "relaxed_in": "r²SCAN", "starting_structure": "a calculated one from the Alexandria database"}, "ground_state": {"method": "r²SCAN", "program": "dft", "energy_above_hull_meV_per_atom": 49, "band_gap_eV": 0.0, "magnetic_order": "none"}, "notes_on_the_results": {"notes": ["The valence and conduction bands overlap, by at least 0.39 eV."]}, "run_times": {"this_property": ["HSE06 single point with band energies (10 atoms, 98 k-points, bands at 2 k-points): 52 s on 16 vCPUs (AMD EPYC)."]}}